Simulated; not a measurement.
{"formula": "ScCrV2O6", "space_group": "P1", "property": "electric field gradients and quadrupole couplings", "method": {"name": "r²SCAN+U (U = 1 eV on Cr and 1 eV on V)", "program": "dft", "known_error": "In our tests on 74 crystals, none a known magnet or with a U, 83 quadrupole couplings lay typically 10% from the measured ones, but small ones can be far off, and in four salts with nearly degenerate d orbitals Fe's Mössbauer splittings were mostly 1.6 to 3 times too large."}, "notes": ["The gradients are for atoms at rest. Vzz is the tensor's principal value of largest size. A coupling is the size of eQVzz/h, for the isotope's tabulated quadrupole moment Q (Stone, IAEA, INDC(NDS)-0833, 2021). A site's number counts its element's sites in the structure's order.", "The gradients are those of the magnetic state, whose order, uneven filling of the orbitals or slight distortion can give a site a gradient or an asymmetry that the structure's symmetry forbids. Where it makes a site's atoms differ, the largest is given. An NQR line leaves out the hyperfine field of that order, which would split it.", "The remaining notes are on the crystal's structure and ground state.", "In our tests on oxides, the gap in r²SCAN with a U missed measured ones by 0.5 eV on average, and was about as often too wide as too narrow.", "r²SCAN+U can choose the wrong magnetic order, or give one to a crystal that really has none.", "With a U, an order of the d orbitals can distort a crystal far more than it really does."], "caution": "The crystal's structure or ground state is in some doubt; see the notes after the results.", "structure": {"cell": {"a": 5.076, "b": 5.089, "c": 5.47, "alpha": 90.7, "beta": 117.23, "gamma": 119.34}, "sites": [["Sc", "1a", 0, 0, 0], ["Cr", "1a", 0.9767, 0.4901, 0.4682], ["V", "1a", 0.5745, 0.2934, 0.8683], ["V", "1a", 0.5851, 0.7991, 0.3888], ["O", "1a", 0.0801, 0.891, 0.6669], ["O", "1a", 0.0946, 0.6878, 0.1859], ["O", "1a", 0.4634, 0.575, 0.6787], ["O", "1a", 0.4947, 0.4118, 0.1834], ["O", "1a", 0.7668, 0.0966, 0.1741], ["O", "1a", 0.7726, 0.1966, 0.6693]], "relaxed_in": "r²SCAN+U (U = 1 eV on Cr and 1 eV on V)", "starting_structure": "a calculated one from the Alexandria database"}, "values": {"sites": {"Sc": {"Vzz_1e21_V_per_m2": 2.06, "asymmetry": 0.58, "isotope": "45Sc", "quadrupole_coupling_size_MHz": 11.0, "highest_NQR_line_MHz": 2.27}, "Cr": {"Vzz_1e21_V_per_m2": 0.99, "asymmetry": 0.64, "isotope": "53Cr", "quadrupole_coupling_size_MHz": 3.6, "highest_NQR_line_MHz": 1.92}, "V1": {"Vzz_1e21_V_per_m2": -6.68, "asymmetry": 0.71, "Vzz_axis": "at 81° to its shortest bond (to O)", "isotope": "51V", "quadrupole_coupling_size_MHz": 8.4, "highest_NQR_line_MHz": 1.7}, "V2": {"Vzz_1e21_V_per_m2": -7.76, "asymmetry": 0.07, "Vzz_axis": "towards a neighbouring O", "isotope": "51V", "quadrupole_coupling_size_MHz": 9.76, "highest_NQR_line_MHz": 2.09}, "O1": {"Vzz_1e21_V_per_m2": -4.32, "asymmetry": 0.44, "isotope": "17O", "quadrupole_coupling_size_MHz": 2.67, "highest_NQR_line_MHz": 0.774}, "O2": {"Vzz_1e21_V_per_m2": -3.01, "asymmetry": 0.42, "isotope": "17O", "quadrupole_coupling_size_MHz": 1.86, "highest_NQR_line_MHz": 0.541}, "O3": {"Vzz_1e21_V_per_m2": -3.35, "asymmetry": 0.67, "isotope": "17O", "quadrupole_coupling_size_MHz": 2.08, "highest_NQR_line_MHz": 0.58}, "O4": {"Vzz_1e21_V_per_m2": -4.35, "asymmetry": 0.1, "isotope": "17O", "quadrupole_coupling_size_MHz": 2.7, "highest_NQR_line_MHz": 0.807}, "O5": {"Vzz_1e21_V_per_m2": -3.85, "asymmetry": 0.08, "isotope": "17O", "quadrupole_coupling_size_MHz": 2.39, "highest_NQR_line_MHz": 0.715}, "O6": {"Vzz_1e21_V_per_m2": -3.59, "asymmetry": 0.36, "isotope": "17O", "quadrupole_coupling_size_MHz": 2.22, "highest_NQR_line_MHz": 0.652}}}, "ground_state": {"method": "r²SCAN+U", "program": "dft", "energy_above_hull_meV_per_atom": 34, "magnetic_order": "antiferromagnetic"}, "notes_on_the_results": {"notes": ["By Löwdin's projections, V1's d orbitals hold 3.28 electrons, and dxy + dx²−y² − (dxz + dyz)/2 − dz² is −0.56, with z along the axis of Vzz; V2's d orbitals hold 3.27 electrons, and dxy + dx²−y² − (dxz + dyz)/2 − dz² is −0.69, with z along the axis of Vzz. These counts move charge from anions to cations, so they compare only between sites with like neighbours, and to about 0.03 electron. A positive imbalance makes Vzz more positive, but uneven p orbitals, which aren't counted, often outweigh it.", "The remaining notes are on the crystal's structure and ground state.", "The crystal's relaxation began in space group R3 with 10 atoms in the primitive cell, and didn't keep that symmetry.", "Against the structure on which the magnetic orders were first compared, the lowest one's relaxation strains the crystal by up to 1.2% and shifts atoms by up to 0.06 Å.", "The electrons with a U may settle in several states, and this is the lowest that a search found in this cell."]}, "run_times": {"this_property": ["r²SCAN+U single point with electric field gradients (20 atoms, 256 k-points, spin-polarised): 63 s on 16 vCPUs (AMD EPYC).", "r²SCAN+U single point (20 atoms, 256 k-points, spin-polarised): 82 s on 16 vCPUs (AMD EPYC).", "Together these used 39 vCPU-minutes."]}}